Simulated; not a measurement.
{"formula": "Co4As3P", "space_group": "Pm", "property": "relaxed structure and formation energy", "method": {"name": "r²SCAN", "program": "dft", "known_error": "On magnetic metals in our tests, it missed measured formation enthalpies by 0.08 eV per atom and volumes by 2% on average. Its competing phases and elements may have used any of our builds. Put on one zero, their energies agreed within 0.13 meV per atom in nine of ten, but about one magnetic run in fifty ended in another state."}, "notes": ["A learned potential took the relaxation's first steps, and DFT finished it. No distortion of lower symmetry was looked for, except any that an order of spins or orbitals brings, so the crystal may be unstable against one.", "The hull is built from a list of measured and predicted phases of these elements, in the same method. Most of those were relaxed by a learned potential and then loosely by DFT, which in a few left the potential's cell as it was.", "In our tests the cohesive energies of 22 transition metals missed by 0.4 eV per atom on average, and a compound carries its elements' errors in proportion.", "The states at the Fermi level are averaged over about 0.1 eV.", "A label such as Co1 counts that element's sites, in the structure's order.", "Our list of phases has no other structure of this formula, so none was compared.", "r²SCAN puts the magnetic metals Cr, Fe and Co too low in energy beside many of their compounds, so one that has been made can seem unstable, most of all where that element is among its competing phases. In our tests, the formation energies of CoSb, Co₂P, Zr₂Co, HfCo₂, FeGe, FeSi and Cr₃Si lay about 0.1 to 0.2 eV per atom above measured ones, but those of Pt's alloys with Cr or Fe (CrPt₃, FePt, FePt₃ and Fe₃Pt) lay about as far below.", "r²SCAN can give a metal moments that are too large, or that the real one lacks, and can choose the wrong order."], "structure": {"cell": {"a": 5.175, "b": 3.402, "c": 5.79, "beta": 90.08}, "sites": [["Co", "1a", 0, 0, 0], ["Co", "1a", 0.483, 0, 0.9156], ["Co", "1b", 0.4911, 0.5, 0.4884], ["Co", "1b", 1.0008, 0.5, 0.3891], ["As", "1a", 0.1919, 0, 0.6125], ["As", "1a", 0.6914, 0, 0.2817], ["As", "1b", 0.7871, 0.5, 0.7859], ["P", "1b", 0.2888, 0.5, 0.1144]], "relaxed_in": "r²SCAN", "before_relaxation": {"source": "a calculated one from the Open Quantum Materials Database", "space_group": "Pm", "cell": {"a": 5.234, "b": 3.412, "c": 5.768, "beta": 90.01}, "sites": [["Co", "1a", 0, 0, 0], ["Co", "1a", 0.481, 0, 0.9012], ["Co", "1b", 0.4851, 0.5, 0.4905], ["Co", "1b", 0.9945, 0.5, 0.3766], ["As", "1a", 0.1841, 0, 0.6034], ["As", "1a", 0.6838, 0, 0.2766], ["As", "1b", 0.7869, 0.5, 0.7816], ["P", "1b", 0.2867, 0.5, 0.1045]]}}, "values": {"formation_energy_eV_per_atom": -0.257, "energy_above_hull_meV_per_atom": 69, "cohesive_energy_eV_per_atom": 4.12, "band_gap_eV": 0.0, "states_at_fermi_level_per_eV_per_atom": 0.33, "unenhanced_sommerfeld_coefficient_mJ_per_K2_per_mol_of_atoms": 0.78, "density_g_per_cm3": 8.01, "volume_Å3_per_atom": 12.74, "magnetic_order": "ferromagnetic", "kind_of_order_is_decided_in_this_method": true, "net_moment_μB_per_formula_unit": 1.29, "dimensions_of_bonding": 3, "is_polar": true, "nearest_neighbours_Å": {"Co–P": 2.18, "Co–As": 2.28}, "neighbours": {"Co1": "4 As (1 at 2.28, 2 at 2.37 and 1 at 2.45 Å), 2 P at 2.36 Å and 4 Co (1 at 2.55, 1 at 2.72 and 2 at 2.82 Å) [CoAs₄P₂ octahedron, angles 73 to 104°]", "Co2": "2 P at 2.29 Å, 4 As (1 at 2.31, 1 at 2.38 and 2 at 2.44 Å) and 2 Co at 2.55 and 2.72 Å [CoP₂As₄ octahedron, angles 76 to 101°]", "Co3": "5 As (1 at 2.30, 2 at 2.32 and 2 at 2.41 Å), 1 P at 2.40 Å and 2 Co at 2.60 and 2.70 Å [CoAs₅P octahedron, angles 74 to 102°]", "Co4": "1 P at 2.18 Å, 5 As (2 at 2.35, 2 at 2.42 and 1 at 2.55 Å) and 4 Co (1 at 2.60, 1 at 2.70 and 2 at 2.82 Å) [CoPAs₅ octahedron, angles 72 to 105°]", "As1": "6 Co at 2.31 to 2.45 Å", "As2": "6 Co at 2.28 to 2.42 Å", "As3": "6 Co at 2.30 to 2.55 Å", "P": "6 Co at 2.18 to 2.40 Å"}, "lowest_mixture_of_other_formulas": [{"formula": "CoAs2", "space_group": "P2_1/c", "share_of_atoms": 0.562, "formation_energy_eV_per_atom": -0.277, "structure_is_from": "the Materials Project"}, {"formula": "Co2P", "space_group": "Fm-3m", "share_of_atoms": 0.375, "formation_energy_eV_per_atom": -0.455, "structure_is_by_analogy": true}, {"formula": "Co", "share_of_atoms": 0.062}], "energy_above_that_mixture_meV_per_atom": 69}, "notes_on_the_results": {"notes": ["Through their 4 As and 2 P, Co1 and Co2 each share faces with 2 Co, edges with 6 Co, and corners with 12 Co (Co–P/As–Co 122 to 134°). Through their 5 As and 1 P, Co3 and Co4 each share faces with 2 Co, edges with 6 Co, and corners with 12 Co (Co–P/As–Co 122 to 134°).", "The formation energy is relative to ferromagnetic fcc Co (lower in r²SCAN than its usual form), black As (not its usual form) and black P (measured enthalpies usually start from red P or else from white P, which lies higher).", "The Co₂P in the mixture lies 50 meV per atom below a measured form, which is in space group Pnma (COD 9009202)."]}, "run_times": {"relaxation_and_ground_state": ["The learned potential PET-OMat, first guess at the structure, which DFT may not use (8 atoms): 6 s on 4 vCPUs (AMD EPYC).", "r²SCAN single point, 2 runs (8 atoms): 18 s (90 k-points, spin-polarised) and 23 s (432 k-points, light settings) on 4 vCPUs (AMD EPYC).", "r²SCAN single point, 37 runs (spin-polarised): from 10 s (8 atoms, 432 k-points, light settings) to 86 s (16 atoms, 245 k-points, light settings) on 16 vCPUs (AMD EPYC), summing to 21 min.", "r²SCAN relaxation, 4 runs (spin-polarised): from 33 s (8 atoms, 400 k-points, 6 steps) to 2.1 min (16 atoms, 420 k-points, 6 steps) on 16 vCPUs (AMD EPYC), summing to 6.1 min.", "r²SCAN single point, 3 runs (8 atoms, 432 k-points, spin-polarised, light settings): 45 s to 3.3 min each on 16 vCPUs (AMD EPYC), summing to 5.1 min.", "r²SCAN single point with band energies (8 atoms, 840 k-points, bands at 547 k-points, spin-polarised): 57 s on 16 vCPUs (AMD EPYC).", "Together these used 8.8 vCPU-hours."]}}